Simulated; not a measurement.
{"material": "K2SnBi", "space_group": "Pbcm (57)", "method": "Plane-wave PAW DFT in our DFT code, on a perfect, fully ordered crystal, which may really be disordered, or stable only at another pressure or temperature. The main method, r²SCAN, relaxed it at 0 K within its space group, and searched its primitive cell for a lower electronic or magnetic state. Its Fermi surface is in r²SCAN, PBEsol, LAK (the meta-GGA of Lebeda, Aschebrock and Kümmel), HSE06 and r²SCAN with spin–orbit coupling, all from that structure and any moments, with no further search. Spin–orbit coupling is left out unless it's named. The interpolated bands were cut into sheets at a row of energies, for a thermal mean at 295 K, and Chambers's formula was summed over the electrons' semiclassical orbits on them, without magnetic breakdown. Except in any section on phonons, the scattering isn't calculated. Every state is assumed to have either the same mean free path λ or the same relaxation time, whose size then cancels from the weak-field Hall coefficient. In r²SCAN, PBEsol, LAK, HSE06 and r²SCAN with spin–orbit coupling the sheets are the program's coarser ones, since the run with the usual ones failed. The Hall tensors for assumed scattering in r²SCAN, PBEsol, LAK, HSE06 and r²SCAN with spin–orbit coupling, at 295 and 0 K, and any bands' parts of them, come instead from further runs, in which our own code summed the weak-field limit of Chambers's formula over the sheets' triangles, with no orbits. Those sheets were cut at the usual accuracy.", "definitions": "The Hall tensor R is that of E = (R B) × J, and is negative for electrons. Its mean is a third of its trace. The Hall density is 1/|eR|, from that mean, and counts the carriers only for a single round pocket. ρλ is the resistivity times an equal path, and its mean is that of the mean conductivity. The Hall mobility is the size of the mean R over the mean resistivity, so in an anisotropic metal it mixes directions. It's left out where the anisotropy is extreme, or puts it above the mobility for every choice of axes. The ballistic conductance is per area of the named plane. x lies along a, y in the plane of a and b, and z at right angles to both.", "tests": "Our tests, as shares of a Hall tensor's largest component (or of 0.5e-10 m³/C, if that is more), for assumed scattering: in the main method, finer meshes and sheets moved about 4,000 metals' tensors at 0 K by a median 0.3%, about one in 100 by over 10%, and the worst by 56%. Our own sum over the triangles stands in for the orbits where the usual sheets failed, where ρλ differs over tenfold between directions, or where the tensors at 0 and 295 K lie very far apart. In PBEsol, VASP with BoltzTraP2 repeated 131 cells of up to 8 atoms within a median 2.5% for equal paths and 5% for equal times, though a tenth were over about 20% off, and the worst 73%. The finer settings moved the mean transverse magnetoresistance at 100 T nm by a median 0.3% of itself and up to 20%, where it's over 0.001%. HSE06's k-mesh is twice as coarse as the others', and neither it nor the phonons' meshes were tested.", "lab_check": "Our Hall coefficients missed their lab check, which was fixed beforehand for equal paths. In 15 nonmagnetic compounds at room temperature, two of them silicides and none an aluminide, the main method's differed from the measured ones by a median 59%, with one sign wrong, and 5 of 14 elements' signs were wrong too. For equal times the compounds' differed by 57%, with no sign wrong. With the phonons' own scattering they differed by 39%, with no sign wrong, in the 14 that gave a value. Most of the measurements are of films or were read off figures, and three doubtful ones were left out. Other studies of three of our worst misses, which we looked for only afterwards, differ from those used by up to tenfold and lie nearer to ours, so these figures may overstate our errors up to twofold.", "doubts": ["Dispersion may matter to its structure, and was left out, so any weakly bound layers or chains may lie too far apart.", "Some of these results are doubtful; see the notes after them."], "with_the_phonons'_scattering": "Its phonons weren't calculated, so its stability is unchecked too.", "Hall_coefficient_at_295_K_for_assumed_scattering_1e-10_m3_C": {"r²SCAN": {"equal_mean_free_paths": {"field along a": -32.4, "field along b": -8.88, "field along c": -469.0, "mean": -170.0}, "equal_relaxation_times": {"field along a": -1.91, "field along b": 56.6, "field along c": -256.0, "mean": -67.1}}, "PBEsol": {"equal_mean_free_paths": {"field along a": -42.5, "field along b": -18.6, "field along c": -217.0, "mean": -92.6}, "equal_relaxation_times": {"field along a": -10.8, "field along b": 21.2, "field along c": -153.0, "mean": -47.7}}, "LAK": {"equal_mean_free_paths": {"field along a": -36.2, "field along b": -12.8, "field along c": -343.0, "mean": -131.0}, "equal_relaxation_times": {"field along a": -4.57, "field along b": 51.3, "field along c": -203.0, "mean": -52.0}}, "HSE06": {"equal_mean_free_paths": {"field along a": -53.5, "field along b": -24.1, "field along c": -633.0, "mean": -237.0}, "equal_relaxation_times": {"field along a": -4.77, "field along b": 59.4, "field along c": -285.0, "mean": -76.8}}, "r²SCAN with spin–orbit coupling": {"equal_mean_free_paths": {"field along a": -29.0, "field along b": 23.6, "field along c": -575.0, "mean": -194.0}, "equal_relaxation_times": {"field along a": 9.55, "field along b": 91.0, "field along c": -323.0, "mean": -74.3}}}, "its_mean_for_equal_paths": {"sign": "All 5 methods with a value have it negative, though they share that assumption.", "range_across_methods_1e-10_m3_C": 144.0, "as_percent_of_their_mean_size": 88.0}, "from_that_mean": {"r²SCAN": {"sign": "as of electrons", "Hall_density_1e22_per_cm3": 0.0367, "Hall_density_per_atom": 0.0138}, "PBEsol": {"sign": "as of electrons", "Hall_density_1e22_per_cm3": 0.0674, "Hall_density_per_atom": 0.0253, "Hall_mobility_for_each_nm_of_path_cm2_V_s": 13.6}, "LAK": {"sign": "as of electrons", "Hall_density_1e22_per_cm3": 0.0478, "Hall_density_per_atom": 0.0179}, "HSE06": {"sign": "as of electrons", "Hall_density_1e22_per_cm3": 0.0264, "Hall_density_per_atom": 0.00989}, "r²SCAN with spin–orbit coupling": {"sign": "as of electrons", "Hall_density_1e22_per_cm3": 0.0323, "Hall_density_per_atom": 0.0121}}, "by_band_in_r²SCAN_for_equal_paths": {"about": "The bands near the Fermi level, upwards in energy, but for those with next to no part. Two that a screw axis sticks together on a face of the zone count as one.", "bands": [{"percent_of_the_conductivity": 62.3, "part_of_the_mean_Hall_coefficient_1e-10_m3_C": 54.2}, {"percent_of_the_conductivity": 37.7, "part_of_the_mean_Hall_coefficient_1e-10_m3_C": -224.0}, {"percent_of_the_conductivity": 0.0, "part_of_the_mean_Hall_coefficient_1e-10_m3_C": -0.01}]}, "magnetoresistance": {"about": "The rise of the resistivity in a field, in % and to no finer than 0.001, for equal paths. It depends only on the field times the path. A mean is over fields and currents along x, y and z. These values have no lab check.", "transverse_mean": {"r²SCAN": {"100 T nm": 3.6, "1000 T nm": 79.0}, "PBEsol": {"100 T nm": 2.4, "1000 T nm": 69.0}, "LAK": {"100 T nm": 3.3, "1000 T nm": 80.0}, "HSE06": {"100 T nm": 4.4, "1000 T nm": 100.0}, "r²SCAN with spin–orbit coupling": {"100 T nm": 5.4, "1000 T nm": 100.0}}, "longitudinal_mean": {"r²SCAN": {"100 T nm": 1.1, "1000 T nm": 6.5}, "PBEsol": {"100 T nm": 0.66, "1000 T nm": 5.4}, "LAK": {"100 T nm": 0.86, "1000 T nm": 6.1}, "HSE06": {"100 T nm": 1.2, "1000 T nm": 5.8}, "r²SCAN with spin–orbit coupling": {"100 T nm": 1.5, "1000 T nm": 8.1}}, "in_r²SCAN_at_100_T_nm": {"field along x": {"current along x": 2.5, "current along y": 4.6, "current along z": 2.1}, "field along y": {"current along x": 7.0, "current along y": 0.6, "current along z": 6.0}, "field along z": {"current along x": 1.3, "current along y": 0.61, "current along z": 0.071}}}, "Fermi_surface": {"r²SCAN": {"rho_lambda_1e-16_ohm_m2": {"along a": 648.0, "along b": 417.0, "along c": 31.0, "mean": 82.9}, "mean_speed_1e5_m_s": 7.92, "ballistic_conductance_1e15_S_m2": {"(001)": 0.167, "(100)": 0.0214, "(010)": 0.0214, "(110)": 0.0232, "(101)": 0.123, "(011)": 0.152, "(111)": 0.117}}, "PBEsol": {"rho_lambda_1e-16_ohm_m2": {"along a": 329.0, "along b": 219.0, "along c": 27.3, "mean": 67.9}, "mean_speed_1e5_m_s": 6.78, "ballistic_conductance_1e15_S_m2": {"(001)": 0.194, "(100)": 0.0339, "(010)": 0.0395, "(110)": 0.0369, "(101)": 0.146, "(011)": 0.177, "(111)": 0.139}}, "LAK": {"rho_lambda_1e-16_ohm_m2": {"along a": 487.0, "along b": 312.0, "along c": 30.7, "mean": 79.3}, "mean_speed_1e5_m_s": 7.64, "ballistic_conductance_1e15_S_m2": {"(001)": 0.17, "(100)": 0.0257, "(010)": 0.0271, "(110)": 0.0282, "(101)": 0.127, "(011)": 0.155, "(111)": 0.121}}, "HSE06": {"rho_lambda_1e-16_ohm_m2": {"along a": 847.0, "along b": 552.0, "along c": 30.6, "mean": 84.1}, "mean_speed_1e5_m_s": 8.94, "ballistic_conductance_1e15_S_m2": {"(001)": 0.168, "(100)": 0.0187, "(010)": 0.0167, "(110)": 0.0197, "(101)": 0.123, "(011)": 0.152, "(111)": 0.117}}, "r²SCAN with spin–orbit coupling": {"rho_lambda_1e-16_ohm_m2": {"along a": 737.0, "along b": 565.0, "along c": 38.9, "mean": 104.0}, "mean_speed_1e5_m_s": 7.15, "ballistic_conductance_1e15_S_m2": {"(001)": 0.133, "(100)": 0.0176, "(010)": 0.0153, "(110)": 0.0185, "(101)": 0.0983, "(011)": 0.121, "(111)": 0.0936}}}, "at_0_K": {"Hall_coefficient_1e-10_m3_C": {"r²SCAN": {"equal_mean_free_paths": {"field along a": -25.7, "field along b": -13.4, "field along c": -500.0, "mean": -180.0}, "equal_relaxation_times": {"field along a": -5.82, "field along b": 74.2, "field along c": -243.0, "mean": -58.2}}, "PBEsol": {"equal_mean_free_paths": {"field along a": -35.9, "field along b": -0.481, "field along c": -218.0, "mean": -84.9}, "equal_relaxation_times": {"field along a": -6.85, "field along b": 33.1, "field along c": -170.0, "mean": -47.8}}, "LAK": {"equal_mean_free_paths": {"field along a": -40.4, "field along b": -18.4, "field along c": -348.0, "mean": -136.0}, "equal_relaxation_times": {"field along a": -7.64, "field along b": 66.3, "field along c": -205.0, "mean": -48.8}}, "HSE06": {"equal_mean_free_paths": {"field along a": -116.0, "field along b": -66.0, "field along c": -780.0, "mean": -321.0}, "equal_relaxation_times": {"field along a": -10.8, "field along b": 78.0, "field along c": -290.0, "mean": -74.2}}, "r²SCAN with spin–orbit coupling": {"equal_mean_free_paths": {"field along a": -58.5, "field along b": 0.927, "field along c": -819.0, "mean": -292.0}, "equal_relaxation_times": {"field along a": 27.4, "field along b": 125.0, "field along c": -329.0, "mean": -58.9}}}, "largest_change_of_a_component_with_finer_meshes_and_sheets_in_r²SCAN": {"equal_mean_free_paths": {"1e-10_m3_C": 19.0, "percent_of_the_largest_component": 3.7}, "equal_relaxation_times": {"1e-10_m3_C": 1.1, "percent_of_the_largest_component": 0.5}}}, "copper_calculated_likewise": {"Hall_coefficient_at_295_K_1e-10_m3_C": {"with_the_phonons'_scattering": {"r²SCAN": -0.399, "PBEsol": -0.389, "RPBE": -0.477}, "equal_mean_free_paths": {"r²SCAN": -0.357, "PBEsol": -0.358, "LAK": -0.35, "HSE06": -0.375}, "equal_relaxation_times": {"r²SCAN": -0.452, "PBEsol": -0.453, "LAK": -0.444, "HSE06": -0.472}}, "transverse_magnetoresistance_at_100_T_nm_percent": {"r²SCAN": 0.027, "PBEsol": 0.027, "LAK": 0.027, "HSE06": 0.028}}, "structure_in_r²SCAN": {"conventional_cell": {"lengths_A": [6.8276, 13.4547, 6.5307], "angles_deg": [90.0, 90.0, 90.0]}, "primitive_vectors_A": [[6.8276, 0.0, 0.0], [0.0, 13.4547, 0.0], [0.0, 0.0, 6.5307]], "fractional_sites": [["K", 0.1124, 0.1665, 0.25], ["K", 0.8876, 0.8335, 0.75], ["K", 0.8876, 0.6665, 0.25], ["K", 0.1124, 0.3335, 0.75], ["K", 0.3399, 0.4911, 0.25], ["K", 0.6601, 0.5089, 0.75], ["K", 0.6601, 0.9911, 0.25], ["K", 0.3399, 0.0089, 0.75], ["Sn", 0.5922, 0.25, 0.0], ["Sn", 0.4078, 0.75, 0.5], ["Sn", 0.4078, 0.75, 0.0], ["Sn", 0.5922, 0.25, 0.5], ["Bi", 0.1607, 0.8938, 0.25], ["Bi", 0.8393, 0.1062, 0.75], ["Bi", 0.8393, 0.3938, 0.25], ["Bi", 0.1607, 0.6062, 0.75]]}, "notes_on_the_results": {"doubts": ["In HSE06 the program found a gap on its coarse mesh, and warned that it may be false.", "For a field along at least one axis, the Hall coefficient's sign depends on the scattering.", "In r²SCAN its ρλ differs 21-fold between directions, so a polycrystal's Hall coefficient can lie far from this mean.", "In r²SCAN and HSE06 it conducts so poorly in some direction that the Hall components with the current or the Hall voltage along it, and so their mean, may be numerically unsure."]}, "run_times": ["r²SCAN relaxation of the crystal, with a search for lower electronic states, in our DFT code (16 atoms): 1,048 s on 32 vCPUs (AMD EPYC).", "r²SCAN Fermi sheets at 295 K, with their orbits in a magnetic field, in our DFT code, in which at least one calculation stopped for want of memory, 2 runs: 127 to 186 s each on 16 vCPUs (AMD EPYC, Intel Xeon).", "r²SCAN Fermi sheets at 295 K, with their orbits in a magnetic field, in our DFT code (16 atoms): 186 s on 32 vCPUs (AMD EPYC).", "r²SCAN Fermi sheets at 0 K, with their orbits in a magnetic field, in our DFT code, 2 runs (16 atoms): 95 to 101 s each on 16 vCPUs (AMD EPYC, Intel Xeon).", "PBEsol Fermi sheets at 295 K, with their orbits in a magnetic field, in our DFT code, in which at least one calculation stopped for want of memory: 93 s on 16 vCPUs (AMD EPYC).", "PBEsol Fermi sheets at 295 K, with their orbits in a magnetic field, in our DFT code (16 atoms): 204 s on 16 vCPUs (AMD EPYC 9755).", "PBEsol Fermi sheets at 0 K, with their orbits in a magnetic field, in our DFT code (16 atoms): 51 s on 16 vCPUs (AMD EPYC).", "LAK Fermi sheets at 295 K, with their orbits in a magnetic field, in our DFT code, in which at least one calculation stopped for want of memory, 2 runs: 179 to 251 s each on 16 vCPUs (Intel Xeon).", "LAK Fermi sheets at 295 K, with their orbits in a magnetic field, in our DFT code (16 atoms): 221 s on 32 vCPUs (AMD EPYC).", "LAK Fermi sheets at 0 K, with their orbits in a magnetic field, in our DFT code (16 atoms): 105 s on 16 vCPUs (AMD EPYC 9755).", "HSE06 Fermi sheets at 295 K, with their orbits in a magnetic field, in our DFT code, in which at least one calculation stopped for want of memory, 2 runs: 94 to 143 s each on 16 vCPUs (AMD EPYC).", "HSE06 Fermi sheets at 295 K, with their orbits in a magnetic field, in our DFT code (16 atoms): 372 s on 32 vCPUs (AMD EPYC 9755).", "HSE06 Fermi sheets at 0 K, with their orbits in a magnetic field, in our DFT code (16 atoms): 244 s on 16 vCPUs (AMD EPYC 9755).", "r²SCAN with spin–orbit coupling Fermi sheets at 295 K, with their orbits in a magnetic field, in our DFT code, in which at least one calculation stopped for want of memory: 277 s on 16 vCPUs (AMD EPYC).", "r²SCAN with spin–orbit coupling Fermi sheets at 295 K, with their orbits in a magnetic field, in our DFT code (16 atoms): 318 s on 16 vCPUs (AMD EPYC).", "r²SCAN with spin–orbit coupling Fermi sheets at 0 K, with their orbits in a magnetic field, in our DFT code (16 atoms): 471 s on 16 vCPUs (Intel Xeon).", "r²SCAN Fermi sheets at 295 K, for the sum over their triangles, in our DFT code, in which at least one calculation stopped for want of memory: 92 s on 16 vCPUs (AMD EPYC).", "r²SCAN Fermi sheets at 295 K, for the sum over their triangles, in our DFT code (16 atoms): 614 s on 32 vCPUs (AMD EPYC).", "PBEsol Fermi sheets at 295 K, for the sum over their triangles, in our DFT code (16 atoms): 1,128 s on 16 vCPUs (Intel Xeon).", "LAK Fermi sheets at 295 K, for the sum over their triangles, in our DFT code, in which at least one calculation stopped for want of memory: 246 s on 16 vCPUs (Intel Xeon).", "LAK Fermi sheets at 295 K, for the sum over their triangles, in our DFT code (16 atoms): 390 s on 32 vCPUs (AMD EPYC).", "HSE06 Fermi sheets at 295 K, for the sum over their triangles, in our DFT code, in which at least one calculation stopped for want of memory: 126 s on 16 vCPUs (AMD EPYC).", "HSE06 Fermi sheets at 295 K, for the sum over their triangles, in our DFT code (16 atoms): 1,883 s on 32 vCPUs (Intel Xeon).", "r²SCAN with spin–orbit coupling Fermi sheets at 295 K, for the sum over their triangles, in our DFT code, in which at least one calculation stopped for want of memory: 549 s on 16 vCPUs (AMD EPYC).", "r²SCAN with spin–orbit coupling Fermi sheets at 295 K, for the sum over their triangles, in our DFT code, in which at least one calculation stopped for want of memory: 653 s on 32 vCPUs (Intel Xeon).", "r²SCAN with spin–orbit coupling Fermi sheets at 295 K, for the sum over their triangles, in our DFT code (16 atoms): 1,520 s on 32 vCPUs (AMD EPYC).", "r²SCAN Fermi sheets at 0 K, for the sum over their triangles, in our DFT code (16 atoms): 177 s on 16 vCPUs (Intel Xeon)."]}